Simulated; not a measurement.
{"formula": "C13H11ClO3S", "space_group": "P-1", "property": "refractive index and optical absorption", "method": {"name": "r²SCAN+rVV10 by independent particles, moved to HSE06's gap, without excitons, local fields, phonons or spin–orbit coupling", "program": "dft", "known_error": "In our tests on three crystals of molecules or rare-gas atoms the refractive index was 6 to 9% too high, partly because their relaxed cells are denser than the measured ones."}, "notes": ["Local fields, which are strong in a molecule or a molecular ion, would lower the index most along its bonds, and can halve the birefringence, though they hardly changed a carbonate's.", "The onsets rest on HSE06's gap, which is too narrow in such crystals, and leave out excitons, which lower a real edge and so take back much of that error, or reverse it. In our two tests, that gap lay 0.3 and 0.4 eV above the measured edge of absorption.", "Coordinates of k are in the reciprocal axes of the conventional cell.", "The remaining notes are on the crystal's structure and ground state.", "In a crystal of molecules, the gap in r²SCAN+rVV10 was typically 35 to 45% narrower than by G₀W₀ in our tests."], "values": {"refractive_index_at_long_wavelengths": 1.77, "electronic_permittivity": 3.12, "refractive_index_at_589_nm": 1.81, "refractive_index_at_589_nm_by_polarisation": {"at 49° from a": 1.63, "at 40° from b": 1.86, "at 28° from c": 1.93}, "birefringence_at_long_wavelengths": 0.278, "birefringence_at_589_nm": 0.307, "abbe_number": 24, "onset_of_direct_absorption_at_1_per_μm_eV": 4.64, "onset_above_band_gap_eV": 0.16, "onset_of_direct_absorption_at_10_per_μm_eV": 5.11, "direct_absorption_at_589_nm_per_μm": 0, "efficiency_of_an_ideal_solar_cell_0.5_μm_thick_by_direct_absorption_percent": 0.0}, "structure": {"cell": {"a": 7.328, "b": 8.495, "c": 9.811, "alpha": 93.37, "beta": 97.45, "gamma": 95.63}, "sites": [["C", "2i", 0.0284, 0.2737, 0.0249], ["C", "2i", 0.0195, 0.6252, 0.7475], ["C", "2i", 0.0912, 0.3081, 0.1653], ["C", "2i", 0.15, 0.2018, 0.9323], ["C", "2i", 0.149, 0.6919, 0.027], ["C", "2i", 0.1961, 0.5931, 0.8024], ["C", "2i", 0.1905, 0.8925, 0.4003], ["C", "2i", 0.2122, 0.0393, 0.4739], ["C", "2i", 0.2622, 0.6262, 0.9417], ["C", "2i", 0.2687, 0.7644, 0.4566], ["C", "2i", 0.3108, 0.0593, 0.6053], ["C", "2i", 0.3667, 0.7846, 0.5883], ["C", "2i", 0.3867, 0.9313, 0.663], ["H", "2i", 0.0304, 0.4032, 0.3608], ["H", "2i", 0.1242, 0.072, 0.9238], ["H", "2i", 0.1142, 0.8789, 0.2976], ["H", "2i", 0.1247, 0.2417, 0.8285], ["H", "2i", 0.153, 0.1398, 0.4296], ["H", "2i", 0.2299, 0.2851, 0.2064], ["H", "2i", 0.2, 0.7145, 0.1359], ["H", "2i", 0.2585, 0.6501, 0.3995], ["H", "2i", 0.2961, 0.2323, 0.9712], ["H", "2i", 0.3326, 0.1735, 0.6628], ["H", "2i", 0.3987, 0.5992, 0.9836], ["O", "2i", 0.2241, 0.4319, 0.5742], ["O", "2i", 0.4587, 0.6632, 0.6457], ["O", "2i", 0.4763, 0.4305, 0.7692], ["S", "2i", 0.3377, 0.511, 0.6934], ["Cl", "2i", 0.4882, 0.043, 0.1738]], "relaxed_in": "r²SCAN+rVV10", "starting_structure": "a measured one from the Crystallography Open Database"}, "ground_state": {"method": "r²SCAN+rVV10", "program": "dft", "energy_above_hull_meV_per_atom": 241, "magnetic_order": "none"}, "notes_on_the_results": {"notes": ["Every transition is moved up by 0.74 eV, which makes the least direct gap 4.52 eV, as in HSE06. The band gap in HSE06 is 4.48 eV, and without phonons nothing is absorbed between the two.", "The transition across r²SCAN+rVV10's least direct gap, at the zone-boundary point k = (0.5, 0, 0), is forbidden or nearly so: its Kane energy 2|p|²/m is under 0.01 eV. The first transition at that point whose mean Kane energy is 1 eV or more lies 0.64 eV higher.", "Some polarisation reaches 1 per μm at 4.52 eV, and at 4.98 eV all of them do, a spread of 0.47 eV. The first polarisation lies at 31° from b and the last at 29° from a, 89° apart.", "Up to 12 eV, the mean ε₂, smoothed by 0.1 eV, has a peak of 5.5 at 5.4 eV.", "The remaining notes are on the crystal's structure and ground state.", "Its volume ends 8% smaller than in the measured structure from which it began. The calculation leaves out thermal and zero-point expansion."]}, "run_times": {"this_property": ["HSE06 single point with band energies (58 atoms, 12 k-points, bands at 6 k-points): 54 s on 32 vCPUs (Intel Xeon).", "r²SCAN+rVV10 single point with independent-particle optics (58 atoms, 36 k-points, 237 bands, k·p interpolation between the k-points): 58 s on 16 vCPUs (Intel Xeon).", "r²SCAN+rVV10 single point with independent-particle optics (58 atoms, 36 k-points, 1 k-point for the optics, 89 empty bands): 38 s on 16 vCPUs (AMD EPYC).", "Together these used 54 vCPU-minutes."]}}